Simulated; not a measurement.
{"formula": "Tb3FeGaS7", "space_group": "P6_3", "property": "altermagnetism and spin splitting", "method": {"name": "r²SCAN", "program": "our DFT code", "known_error": "Its classing of a given order agreed with a second analysis for all 137 antiferromagnets in our tests, and r²SCAN overstated the largest splitting by 40% in the one metal that we set against photoemission (Yang et al., arXiv:2405.12575)."}, "notes": ["These values belong to the calculated collinear order, which may well not be the real one, and another order would have others.", "A mean splitting is over a k-mesh with points where symmetry allows no splitting, which in our tests made it typically 5% too low, and can hide most of a small one.", "The class leaves out the moments of the 4f electrons that are held in the core, and so holds only while those have no order of their own.", "The remaining notes are on the crystal's structure and ground state.", "Tb is calculated as trivalent, with its 4f electrons held in the core, so their moment and levels are left out. Its PAW file is pslibrary's, regenerated with an added f projector that was set by agreement with VASP.", "r²SCAN can choose the wrong magnetic order, or give one to a crystal that really has none."], "caution": "Some of these results are doubtful; see the notes after them.", "values": {"is_altermagnet_without_4f_moments": true, "largest_spin_moment_within_a_sphere_without_4f_moments_μB": 3.33, "wave_type": "d", "mean_splitting_in_the_top_1_eV_of_filled_states_eV": 0.018, "mean_splitting_in_the_bottom_1_eV_of_empty_states_eV": 0.008, "largest_splitting_in_those_filled_states_eV": 0.085, "is_clearly_below_other_sorts_of_order": false, "best_other_order_less_best_altermagnet_meV_per_magnetic_atom": 0.0}, "structure": {"cell": {"a": 9.642, "c": 6.147}, "sites": [["Tb", "6c", 0.1547, 0.3772, 0], ["Fe", "2a", 0, 0, 0.3263], ["Ga", "2b", "1/3", "2/3", 0.4248], ["S", "2b", "1/3", "2/3", 0.7899], ["S", "6c", 0.0891, 0.5685, 0.2682], ["S", "6c", 0.1022, 0.2375, 0.5858]], "relaxed_in": "r²SCAN", "starting_structure": "a measured one from the Crystallography Open Database"}, "ground_state": {"method": "r²SCAN", "program": "our DFT code", "energy_above_hull_meV_per_atom": 12, "magnetic_order_without_4f_moments": "antiferromagnetic", "kind_of_order_is_decided_in_this_method": false}, "notes_on_the_results": {"notes": ["In the calculated order, spins are opposed in all of the Fe–Fe pairs at 3.07 Å. The real crystal's pattern can be another.", "It is an altermagnet, of d-wave type. No translation or inversion takes one spin's atoms to the other's, but a twofold screw rotation does. So the two spins' bands are split, with a sign that changes across two surfaces through Γ. Of the orders that were searched, the best that isn't an altermagnet lies within 1 meV per Fe of it, which is too close to rank. That compares the best order of each sort on the structure and k-points of the search's rougher runs, and so leaves out what each gains by relaxing. An order that alternates from cell to cell is no altermagnet. For each of the 7 distinct ways to double the cell, the one that is most like this order was also run, with no atom moved from this order's own relaxed structure. The lowest of those, which alternates across the (100) planes, lies within 1 meV per Fe of it, which is too close to rank. The energy that is given for the best other order counts the lowest of the doubled cells too.", "The splittings leave out spin–orbit coupling, and are between each band and the same band of the other spin at its k-point. The largest splitting found in the top 1 eV of the filled states is 0.085 eV, between −0.88 and −0.79 eV from the valence top, at a point near k = (0.17, 0.17, 0.3). Bands are paired in order of energy, which understates a splitting where they cross. Here k is in the reciprocal axes of the conventional cell.", "The remaining notes are on the crystal's structure and ground state.", "The magnetic order is undecided, since the states that were compared may fill their orbitals differently.", "A distortion to a lower symmetry strains the crystal by up to 0.5% and shifts atoms by up to 0.04 Å, which is averaged out in the structure that is given.", "Without a U, the gap in r²SCAN of a compound with moments on an open d shell can be several times too narrow."]}, "run_times": {"this_property": ["Our DFT code, r²SCAN single point, 8 runs (spin-polarised): from 56 s (24 atoms, 64 k-points) to 1.9 min (48 atoms, 32 k-points) on 16 vCPUs (AMD EPYC), summing to 12 min."]}}